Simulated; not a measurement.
{"material": "amorphous SiO₂/largely crystalline HfO₂ with an oxide layer of 75% Dy and 25% Rb", "family": "dipole layers between amorphous silica and largely crystalline hafnia", "design": {"dopant": "Rb", "codopant": "Dy", "share": 75}, "added_cations_1e14_per_cm2": {"Dy": 5.44, "Rb": 1.81}, "method": "Learned potentials made this structure. NEP89 quenched the two films, and PET-MAD relaxed them, and then, with every mass set to 25 u, melted the middle of the stack at 5000 K, held it at 3200 K for 4.5 ps, cooled it to 1400 K in 9 ps and then to 100 K, and relaxed it. r²SCAN in our DFT code at 500 eV (PAW, Γ point, dipole correction) then relaxed it for up to 12 steps, towards 0.12 eV/Å. Atoms tagged 0 stayed where the potentials put them, and those tagged 2 moved as one body. The undoped stacks' and crystalline oxides' values were calculated beforehand in our DFT code, with the same PAW files. A threshold shift is the vacuum step of a blank, which is the same stack with a layer of HfO₂, less this stack's. The learned potential is poor for open 4f shells, so it melted Y in place of Dy, and only the DFT relaxation tells the two apart. There Dy is trivalent, with its 4f electrons held in the core, so their levels are left out of the gap.", "check_against_measurements": "This method missed its check: for six elements, differences between mean shifts were 0.32 V off, where 0.25 was allowed and predicting no change gives 0.44. That supports a large change's direction, and not its size. The other quantities are unchecked. Measured with Dy alone, in other stacks: about −0.25 V from a 1 nm cap, of which an unknown share reached the interface (Van Elshocht et al., Journal of Vacuum Science and Technology B 27, 209, 2009). No measured shift was compared for Rb.", "limits": "There is no silicon channel, gate metal or fixed charge, and the layer was put at the interface by hand. The potentials have no explicit long-range electrostatics. PET-MAD's energies favour large dipoles more than r²SCAN's do, so it probably exaggerates differences between layers. The slab's free faces can set its gap. The melt's height is fixed by an assumed volume for each oxide, which the added thickness mostly repeats.", "note": "This is one small glass. Its step scatters from glass to glass by 0.6 to 1.2 V, depending on the layer, so only the mean of many is a prediction. A state's shares are as our DFT code divides it among the atoms, and another division would give other shares.", "caution": "Some of these results are doubtful; see the notes after them.", "zero_of_the_shifts": "The blank only adds HfO₂ to HfO₂, which should shift nothing, yet its vacuum step lies 0.26 ± 0.05 V from that of the stack with no layer, for an unknown cause. So the zero of these shifts is unsure by about that much, and those from the blank were mostly more negative than the measured ones.", "threshold_shift_of_all_cells_V": {"mean": -0.789, "standard_error": 0.092, "cells": 127, "mean_from_the_stack_with_no_layer": -0.521}, "r2SCAN": {"vacuum_step_hafnia_less_silica_eV": 1.275, "slab_gap_eV": 2.279, "highest_filled_state_shares": {"O": 0.95, "Si": 0.0, "Hf": 0.05, "Dy": 0.0, "Rb": 0.0}, "lowest_empty_state_shares": {"O": 0.58, "Si": 0.4, "Hf": 0.0, "Dy": 0.0, "Rb": 0.02}, "threshold_shift_V": -3.274, "largest_force_left_eV_per_angstrom": 0.1, "dopants": {"Dy": {"effective_coordination_number": 4.9, "oxygen_bond_angstrom": 2.236, "share_of_its_oxygens_on_Si": 0.38, "share_of_its_oxygens_on_Hf": 0.73}, "Rb": {"effective_coordination_number": 6.55, "oxygen_bond_angstrom": 3.09, "share_of_its_oxygens_on_Si": 0.92, "share_of_its_oxygens_on_Hf": 0.38}}, "Si_O_Si_bridges": 39, "oxygens_on_one_Si": 17, "O_O_bonds": 0}, "HSE06_on_that_structure": {"vacuum_step_hafnia_less_silica_eV": 1.255, "slab_gap_eV": 3.302}, "structure_from_the_learned_potentials": {"cell_angstrom": [10.5, 10.5, 29.0], "elements": "O O O O Si O O Si O O O Si O O Si O O Si O O O O O O O O O O Si O Si O Si O O Si O Si O O O O Si O Si O O Si O O Si Si Si O O Si O O O O O Si Si O Si Si O Si Si Si O O O O O O O O O O O Hf Hf O Hf Hf O O O O O O O O O O O O O Hf O Hf O Hf O O O Hf O O O O Hf O O O O O Hf O Hf O Hf Hf Hf Hf Hf Hf Hf Hf O O O Hf Hf O O Hf O O O Hf O Hf O O O Dy O Rb O O O Dy Dy O Dy Rb O O Dy Dy", "tags": "101111010100111100110011010010011000100010010101010101110000000101001001112111112221212111222121222222121211122211112212112111112122122222221112111111111111111111", "positions_angstrom": [[1.45, 1.792, 9.875], [8.316, 8.392, 5.28], [2.96, 3.359, 11.519], [2.199, 8.945, 12.909], [2.347, 10.473, 13.535], [6.997, 3.971, 13.53], [6.318, 6.711, 5.102], [2.737, 1.871, 10.93], [1.421, 1.264, 5.355], [6.132, 10.349, 10.368], [6.534, 1.057, 5.78], [5.37, 5.598, 5.793], [3.757, 9.406, 9.955], [4.202, 5.619, 9.687], [8.758, 8.217, 13.084], [1.08, 0.306, 14.449], [9.181, 1.003, 5.422], [1.27, 0.757, 8.652], [7.661, 9.253, 12.26], [6.729, 1.219, 14.077], [0.269, 9.429, 5.556], [5.67, 9.144, 5.588], [10.159, 8.276, 12.238], [2.987, 7.585, 8.368], [2.613, 5.385, 7.396], [4.724, 2.645, 13.26], [7.86, 4.992, 7.958], [8.038, 2.604, 7.138], [3.687, 3.855, 12.925], [3.978, 0.631, 5.556], [2.709, 4.539, 6.012], [4.652, 5.133, 12.55], [2.417, 8.606, 9.451], [3.137, 3.019, 6.309], [5.168, 0.045, 7.854], [8.206, 8.943, 8.18], [1.266, 9.701, 9.171], [0.126, 0.5, 5.939], [1.202, 4.577, 5.42], [2.591, 0.856, 7.726], [2.407, 0.89, 12.15], [9.595, 8.329, 7.602], [6.825, 8.054, 5.863], [2.651, 4.09, 14.132], [2.78, 1.459, 6.224], [4.096, 1.46, 10.045], [8.992, 4.563, 5.618], [6.126, 2.727, 14.091], [10.44, 6.802, 5.628], [5.972, 7.752, 10.817], [10.389, 5.257, 6.101], [1.209, 7.862, 12.252], [3.793, 6.082, 8.237], [8.052, 6.788, 13.014], [9.24, 4.722, 10.32], [6.966, 8.972, 10.786], [3.939, 5.173, 5.124], [8.042, 10.459, 7.615], [7.034, 8.044, 7.492], [0.086, 0.824, 7.551], [4.993, 6.322, 7.194], [9.786, 8.22, 5.986], [7.77, 4.099, 6.608], [8.215, 8.836, 9.762], [9.235, 4.966, 8.827], [4.779, 0.084, 9.461], [6.305, 4.276, 5.95], [5.329, 0.082, 6.231], [9.863, 4.953, 16.553], [7.97, 1.132, 6.503], [10.423, 5.112, 7.735], [1.908, 7.702, 10.73], [1.735, 3.176, 18.975], [2.506, 5.681, 19.189], [5.798, 6.992, 23.844], [4.547, 4.06, 17.685], [9.991, 3.474, 20.288], [8.912, 8.818, 14.566], [7.113, 8.824, 18.237], [4.404, 8.829, 18.091], [8.56, 1.74, 22.082], [1.84, 8.737, 23.471], [4.426, 10.488, 22.371], [9.704, 10.387, 20.227], [9.674, 3.49, 22.371], [4.394, 5.261, 19.374], [5.838, 5.235, 21.888], [8.271, 0.072, 16.513], [10.114, 5.388, 18.069], [10.35, 7.005, 20.188], [8.239, 6.986, 23.897], [2.988, 10.488, 23.895], [3.311, 5.238, 22.083], [2.697, 6.803, 15.796], [0.547, 6.99, 23.843], [7.106, 6.748, 15.72], [5.798, 3.488, 23.846], [0.59, 8.736, 21.886], [2.988, 3.488, 23.898], [1.839, 5.238, 23.47], [8.239, 10.487, 23.895], [7.092, 8.737, 23.472], [10.15, 6.188, 15.498], [1.84, 1.736, 23.471], [1.632, 8.976, 17.938], [0.588, 5.238, 21.884], [1.735, 0.092, 19.909], [3.106, 10.331, 18.462], [6.924, 10.499, 20.09], [3.311, 1.739, 22.082], [8.562, 8.737, 22.082], [8.559, 5.239, 22.081], [7.979, 8.486, 16.389], [10.076, 1.225, 18.076], [2.173, 0.974, 17.06], [7.139, 1.806, 18.336], [8.239, 3.489, 23.898], [5.838, 1.73, 21.889], [1.521, 5.702, 14.83], [0.588, 1.729, 21.887], [5.669, 1.637, 19.714], [4.447, 10.434, 20.198], [7.091, 1.736, 23.473], [5.7, 8.784, 19.69], [6.394, 5.989, 13.83], [0.652, 5.13, 19.699], [0.547, 1.795, 19.724], [6.323, 4.743, 16.732], [4.425, 3.489, 22.375], [8.367, 0.11, 18.649], [2.988, 6.988, 23.896], [5.839, 8.736, 21.888], [4.748, 7.078, 20.294], [9.676, 10.489, 22.369], [7.091, 5.238, 23.473], [3.311, 8.738, 22.081], [0.548, 3.49, 23.84], [4.426, 6.99, 22.372], [5.798, 10.489, 23.844], [0.547, 10.488, 23.843], [6.103, 9.254, 15.697], [0.422, 8.829, 19.565], [4.743, 3.43, 20.251], [9.676, 6.989, 22.369], [5.185, 7.592, 13.484], [0.739, 4.052, 16.084], [8.369, 4.318, 16.419], [5.71, 9.749, 13.648], [5.14, 5.385, 15.309], [6.312, 3.768, 10.518], [3.8, 10.472, 14.223], [1.553, 6.454, 12.929], [4.577, 1.26, 18.005], [2.684, 3.077, 17.055], [0.41, 10.298, 16.518], [5.887, 2.92, 15.699], [4.129, 6.935, 11.507], [9.505, 2.348, 14.233], [5.699, 6.202, 18.005], [9.595, 8.916, 17.911], [4.682, 7.459, 16.314], [6.216, 0.92, 16.481]]}, "structure_after_r2SCAN": {"cell_angstrom": [10.5, 10.5, 29.0], "elements": "O O O O Si O O Si O O O Si O O Si O O Si O O O O O O O O O O Si O Si O Si O O Si O Si O O O O Si O Si O O Si O O Si Si Si O O Si O O O O O Si Si O Si Si O Si Si Si O O O O O O O O O O O Hf Hf O Hf Hf O O O O O O O O O O O O O Hf O Hf O Hf O O O Hf O O O O Hf O O O O O Hf O Hf O Hf Hf Hf Hf Hf Hf Hf Hf O O O Hf Hf O O Hf O O O Hf O Hf O O O Dy O Rb O O O Dy Dy O Dy Rb O O Dy Dy", "tags": "101111010100111100110011010010011000100010010101010101110000000101001001112111112221212111222121222222121211122211112212112111112122122222221112111111111111111111", "positions_angstrom": [[1.454, 1.802, 9.859], [8.316, 8.392, 5.28], [2.987, 3.312, 11.506], [2.316, 8.832, 12.759], [2.442, 10.352, 13.431], [7.087, 3.892, 13.423], [6.318, 6.711, 5.102], [2.757, 1.835, 10.91], [1.421, 1.264, 5.355], [6.146, 10.29, 10.348], [6.534, 1.057, 5.78], [5.37, 5.598, 5.793], [3.764, 9.368, 9.935], [4.188, 5.617, 9.682], [8.826, 8.114, 12.986], [1.193, 0.136, 14.374], [9.181, 1.003, 5.422], [1.27, 0.757, 8.652], [7.697, 9.15, 12.204], [6.868, 1.139, 13.956], [0.269, 9.429, 5.556], [5.67, 9.144, 5.588], [10.222, 8.224, 12.132], [3.007, 7.598, 8.294], [2.613, 5.385, 7.396], [4.829, 2.579, 13.171], [7.86, 4.992, 7.958], [8.038, 2.604, 7.138], [3.777, 3.789, 12.891], [3.978, 0.631, 5.556], [2.709, 4.539, 6.012], [4.705, 5.077, 12.489], [2.428, 8.575, 9.415], [3.137, 3.019, 6.309], [5.168, 0.045, 7.854], [8.206, 8.943, 8.18], [1.289, 9.695, 9.15], [0.126, 0.5, 5.939], [1.202, 4.577, 5.42], [2.591, 0.856, 7.726], [2.405, 0.805, 12.07], [9.595, 8.329, 7.602], [6.825, 8.054, 5.863], [2.764, 4.009, 14.11], [2.78, 1.459, 6.224], [4.107, 1.425, 10.016], [8.992, 4.563, 5.618], [6.244, 2.634, 13.998], [10.44, 6.802, 5.628], [5.981, 7.681, 10.707], [10.389, 5.257, 6.101], [1.255, 7.767, 12.167], [3.793, 6.082, 8.237], [8.159, 6.671, 12.873], [9.251, 4.669, 10.307], [6.968, 8.9, 10.754], [3.939, 5.173, 5.124], [8.042, 10.459, 7.615], [7.034, 8.044, 7.492], [0.086, 0.824, 7.551], [4.993, 6.322, 7.194], [9.786, 8.22, 5.986], [7.77, 4.099, 6.608], [8.237, 8.818, 9.748], [9.235, 4.966, 8.827], [4.788, 0.042, 9.467], [6.305, 4.276, 5.95], [5.329, 0.082, 6.231], [10.015, 4.851, 16.512], [7.97, 1.132, 6.503], [10.423, 5.112, 7.735], [1.913, 7.61, 10.632], [1.935, 2.998, 18.908], [2.696, 5.507, 19.098], [6.023, 6.829, 23.782], [4.742, 3.908, 17.635], [10.195, 3.312, 20.218], [8.985, 8.708, 14.457], [7.297, 8.658, 18.171], [4.59, 8.695, 18.046], [8.786, 1.578, 22.019], [2.066, 8.575, 23.408], [4.652, 10.326, 22.308], [9.906, 10.226, 20.156], [9.899, 3.328, 22.308], [4.581, 5.111, 19.339], [6.064, 5.072, 21.826], [8.446, -0.069, 16.449], [10.25, 5.222, 18.043], [10.57, 6.853, 20.115], [8.465, 6.824, 23.834], [3.213, 10.325, 23.832], [3.537, 5.076, 22.02], [2.874, 6.744, 15.666], [0.772, 6.828, 23.78], [7.225, 6.672, 15.614], [6.023, 3.325, 23.783], [0.815, 8.574, 21.823], [3.214, 3.325, 23.836], [2.065, 5.075, 23.408], [8.464, 10.325, 23.832], [7.318, 8.574, 23.409], [10.304, 6.139, 15.511], [2.066, 1.573, 23.408], [1.832, 8.848, 17.872], [0.814, 5.076, 21.822], [1.942, -0.058, 19.846], [3.306, 10.201, 18.404], [7.127, 10.346, 20.019], [3.536, 1.577, 22.019], [8.788, 8.575, 22.019], [8.785, 5.076, 22.018], [8.169, 8.371, 16.34], [10.272, 1.071, 18.015], [2.39, 0.834, 16.96], [7.343, 1.67, 18.279], [8.464, 3.327, 23.835], [6.064, 1.567, 21.826], [1.649, 5.634, 14.791], [0.813, 1.567, 21.824], [5.871, 1.492, 19.667], [4.651, 10.288, 20.13], [7.316, 1.574, 23.41], [5.892, 8.633, 19.64], [6.515, 5.907, 13.778], [0.841, 4.972, 19.647], [0.739, 1.638, 19.676], [6.461, 4.613, 16.675], [4.651, 3.327, 22.312], [8.56, -0.049, 18.595], [3.214, 6.825, 23.833], [6.064, 8.573, 21.825], [4.943, 6.926, 20.222], [9.902, 10.326, 22.307], [7.316, 5.075, 23.41], [3.536, 8.576, 22.018], [0.773, 3.327, 23.778], [4.651, 6.827, 22.309], [6.024, 10.327, 23.781], [0.772, 10.326, 23.78], [6.23, 9.168, 15.677], [0.629, 8.677, 19.506], [4.947, 3.27, 20.184], [9.902, 6.826, 22.306], [5.314, 7.507, 13.403], [0.892, 3.975, 16.025], [8.524, 4.218, 16.322], [5.87, 9.651, 13.662], [5.285, 5.27, 15.251], [6.334, 3.766, 10.51], [3.92, 10.377, 14.047], [1.608, 6.372, 12.863], [4.776, 1.137, 17.942], [2.868, 2.939, 17.002], [0.611, 10.17, 16.487], [6.016, 2.802, 15.606], [4.149, 6.923, 11.554], [9.664, 2.253, 14.162], [5.857, 6.071, 17.925], [9.788, 8.77, 17.832], [4.864, 7.351, 16.302], [6.41, 0.836, 16.448]]}, "notes_on_the_results": {"known_limit": "Where our DFT code holds a lanthanide's 4f shell in the core, it uses pslibrary's PAW files with an added f projector. That projector was set by agreement with VASP, so a repeat in VASP isn't wholly independent. "}, "run_times": ["melt and quench of 2 cells with the learned potential PET-MAD, 64 runs (162 atoms): 2,013 to 7,165 s each on 4 vCPUs (AMD EPYC, Intel Xeon).", "r²SCAN relaxation in our DFT code, 127 runs (162 atoms): 134 to 1,082 s each on 16 vCPUs (AMD EPYC, Intel Xeon).", "HSE06 single point in our DFT code, 4 runs (162 atoms): 441 to 840 s each on 16 vCPUs (AMD EPYC, Intel Xeon)."]}